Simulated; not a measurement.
{"formula": "NaMn(SCN)3·3H2O", "space_group": "P-3", "property": "altermagnetism and spin splitting", "method": {"name": "r²SCAN+rVV10", "program": "dft", "known_error": "Its classing of a given order agreed with a second analysis for all 137 antiferromagnets in our tests, so it is as sure as the calculated order and structure."}, "notes": ["In the calculated order, spins are opposed in all of the Mn–Mn pairs at 5.76 Å and in none at 6.15 Å. The real crystal's pattern can be another.", "The remaining notes are on the crystal's structure and ground state.", "Without a U, the gap in r²SCAN+rVV10 of a compound with moments on an open d shell can be several times too narrow.", "r²SCAN+rVV10 can choose the wrong magnetic order, or give one to a crystal that really has none."], "values": {"is_altermagnet": false, "largest_spin_moment_within_a_sphere_μB": 4.04}, "structure": {"cell": {"a": 9.952, "c": 6.155}, "sites": [["Na", "1a", 0, 0, 0], ["Na", "1b", 0, 0, 0.5], ["Mn", "2d", "1/3", "2/3", 0.0311], ["C", "6g", 0.0248, 0.4166, 0.782], ["O", "6g", 0.0214, 0.8306, 0.7582], ["N", "6g", 0.147, 0.4835, 0.8665], ["H", "6g", 0.0718, 0.2706, 0.2579], ["H", "6g", 0.1064, 0.8099, 0.7719], ["S", "6g", 0.1432, 0.678, 0.3369]], "relaxed_in": "r²SCAN+rVV10", "starting_structure": "a measured one from the Crystallography Open Database"}, "ground_state": {"method": "r²SCAN+rVV10", "program": "dft", "energy_above_hull_meV_per_atom": 151, "magnetic_order": "antiferromagnetic"}, "notes_on_the_results": {"notes": ["It isn't an altermagnet, since an inversion takes one spin's atoms to the other's, which makes the two spins' bands the same at every k-point. None of the orders that were searched is one.", "The remaining notes are on the crystal's structure and ground state.", "Its volume ends 6% smaller than in the measured structure from which it began. The calculation leaves out thermal and zero-point expansion."]}}